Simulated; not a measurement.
{"formula": "Mn2GeCl6", "space_group": "C2/m", "property": "electric field gradients and quadrupole couplings", "method": {"name": "r²SCAN+U+rVV10 (U = 1.7 eV on Mn)", "program": "dft", "known_error": "In our tests on 74 crystals, none a known magnet or with a U, 83 quadrupole couplings lay typically 10% from the measured ones, but small ones can be far off, and in four salts with nearly degenerate d orbitals Fe's Mössbauer splittings were mostly 1.6 to 3 times too large."}, "notes": ["The gradients are for atoms at rest. Vzz is the tensor's principal value of largest size. A coupling is the size of eQVzz/h, for the isotope's tabulated quadrupole moment Q (Stone, IAEA, INDC(NDS)-0833, 2021). A site's number counts its element's sites in the structure's order.", "The gradients are those of the magnetic state, whose order, uneven filling of the orbitals or slight distortion can give a site a gradient or an asymmetry that the structure's symmetry forbids. Where it makes a site's atoms differ, the largest is given. An NQR line leaves out the hyperfine field of that order, which would split it.", "The remaining notes are on the crystal's structure and ground state.", "In our tests on five chlorides and bromides, the gap in r²SCAN with a U was up to 1.5 eV too narrow.", "r²SCAN+U+rVV10 can choose the wrong magnetic order, or give one to a crystal that really has none."], "caution": "Some of these results are doubtful; see the notes after them.", "values": {"sites": {"Mn": {"Vzz_1e21_V_per_m2": -1.52, "asymmetry": 0.19, "isotope": "55Mn", "quadrupole_coupling_size_MHz": 12.2, "highest_NQR_line_MHz": 3.62}, "Ge": {"Vzz_1e21_V_per_m2": -2.19, "asymmetry": 0.33, "isotope": "73Ge", "quadrupole_coupling_size_MHz": 10.4, "highest_NQR_line_MHz": 1.71}, "Cl1": {"Vzz_1e21_V_per_m2": -2.3, "asymmetry": 0.96, "Vzz_axis": "at 51° to its shortest bond (to Mn)", "isotope": "35Cl", "quadrupole_coupling_size_MHz": 4.55, "highest_NQR_line_MHz": 2.6}, "Cl2": {"Vzz_1e21_V_per_m2": -10.1, "asymmetry": 0.86, "Vzz_axis": "at 90° to its shortest bond (to Mn)", "isotope": "35Cl", "quadrupole_coupling_size_MHz": 19.9, "highest_NQR_line_MHz": 11.1}}}, "structure": {"cell": {"a": 6.412, "b": 11.069, "c": 6.613, "beta": 111.8}, "sites": [["Mn", "4g", 0, 0.1665, 0], ["Ge", "2c", 0, 0, 0.5], ["Cl", "4i", 0.2373, 0, 0.2447], ["Cl", "8j", 0.2343, 0.1718, 0.7692]], "relaxed_in": "r²SCAN+U+rVV10 (U = 1.7 eV on Mn)", "starting_structure": "a calculated one from the Alexandria database"}, "ground_state": {"method": "r²SCAN+U+rVV10", "program": "dft", "energy_above_hull_meV_per_atom": 53, "magnetic_order": "antiferromagnetic"}, "notes_on_the_results": {"notes": ["By Löwdin's projections, Cl1's p orbital along the axis of Vzz holds 1.88 electrons, and the two across it 1.82 each on average; Cl2's p orbital along the axis of Vzz holds 1.96 electrons, and the two across it 1.80 each on average. These counts move charge from anions to cations, so they compare only between sites with like neighbours, and to about 0.03 electron. In our tests an imbalance of under 0.2 electron followed the gradient poorly.", "Where the asymmetry is near 1, Vzz's sign and axis say little.", "The remaining notes are on the crystal's structure and ground state.", "The crystal's relaxation began in space group C2/c with 18 atoms in the primitive cell, and ended within 0.03 Å of the higher symmetry of space group C2/m."]}, "run_times": {"this_property": ["r²SCAN+U+rVV10 single point with electric field gradients (36 atoms, 48 k-points, spin-polarised): 51 s on 16 vCPUs (AMD EPYC).", "r²SCAN+U+rVV10 single point (36 atoms, 48 k-points, spin-polarised): 2.7 min on 16 vCPUs (Intel Xeon).", "Together these used 57 vCPU-minutes."]}}